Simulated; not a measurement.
{"formula": "NaZn(SO4)F", "space_group": "C2/c", "property": "surface energy and band edges", "of": {"face": "(1 3 0)", "termination": "2 O, with OF at 0.50 Å beneath it as cut"}, "method": {"name": "r²SCAN on a slab, with HSE06 for the band edges that are marked so", "program": "dft", "known_error": "In our tests on ten faces, ionisation energies were on average 0.4 eV off in HSE06 and 0.8 in r²SCAN, and up to 1.1 and 1.7 too low (MgO), and seven faces' affinities 0.3 and 0.4 eV off on average, and up to 0.9 and 1.2; the surface energy is untested."}, "notes": ["The band edges are the crystal's own, and leave out the face's states in the gap.", "The cut breaks 8.4 Na–O (2.41 to 2.45 Å), 8.4 Zn–O (2.15 Å) and 2.8 Na–F (2.16 Å) bonds per nm², for the two new faces together.", "The slab is bare and stoichiometric. A learned potential (PET-OMat) chose its cut and starting positions, from which r²SCAN relaxed it, with its middle held. A reconstruction may have been missed.", "The remaining notes are on the crystal's structure and ground state.", "The gap in r²SCAN is typically 20 to 30% too narrow, by our tests."], "values": {"surface_energy_J_per_m2": 0.52, "ionisation_energy_eV": 7.69, "electron_affinity_eV": 2.37, "ionisation_energy_hse06_eV": 8.62, "electron_affinity_hse06_eV": 1.96, "gap_at_face_eV": 4.47, "filled_surface_states_above_valence_top_eV": 0.53, "empty_surface_states_below_conduction_bottom_eV": 0.32, "tensile_surface_stress_averaged_over_directions_N_per_m": 0.7, "outer_atoms_move_out_from_slab_middle_A": {"O": -0.11}}, "structure": {"cell": {"a": 6.638, "b": 8.617, "c": 7.083, "beta": 114.08}, "sites": [["Na", "4e", 0, 0.3356, 0.25], ["Zn", "4a", 0, 0, 0], ["S", "4e", 0, 0.6799, 0.25], ["O", "8f", 0.1067, 0.2216, 0.6446], ["O", "8f", 0.1654, 0.4218, 0.9054], ["F", "4e", 0, 0.0852, 0.25]], "relaxed_in": "r²SCAN", "starting_structure": "a calculated one from the Materials Project", "slab": {"atoms": 96, "thickness_A": 15.6, "surface_cell": {"a": 7.08, "b": 10.5, "gamma": 106.7}}}, "ground_state": {"method": "r²SCAN", "program": "dft", "energy_above_hull_meV_per_atom": 0, "magnetic_order": "none"}, "run_times": {"this_property": ["The learned potential PET-OMat, first guess at the structure, which DFT may not use (16 atoms): 13 s on 4 vCPUs (AMD EPYC).", "The learned potential PET-OMat, screening and relaxations of candidate slabs, 4 runs: from 3.7 min (at most 128 atoms, 1 face) to 13 min (at most 128 atoms, 14 faces) on 16 vCPUs (AMD EPYC), summing to 26 min.", "r²SCAN relaxation in a fixed cell, 6 runs (cell with vacuum): from 32 s (64 atoms, 6 k-points, 6 steps) to 77 s (96 atoms, 6 k-points, 9 steps) on 16 vCPUs (Intel Xeon), summing to 5.0 min.", "r²SCAN single point, 9 runs (cell with vacuum): from 10 s (64 atoms, 4 k-points) to 51 s (80 atoms, 12 k-points) on 16 vCPUs, summing to 4.1 min.", "r²SCAN single point, 3 runs (16 atoms): from 14 s (60 k-points) to 18 s (72 k-points) on 4 vCPUs (Intel Xeon), summing to 49 s.", "r²SCAN single point with band energies, 3 runs (cell with vacuum): from 80 s (80 atoms, 12 k-points, bands at 29 k-points) to 86 s (96 atoms, 9 k-points, bands at 16 k-points) on 16 vCPUs (Intel Xeon), summing to 4.1 min.", "r²SCAN single point with band energies, 2 runs (16 atoms, bands at 1 k-point): 10 s (30 k-points) and 12 s (45 k-points) on 4 vCPUs (Intel Xeon).", "HSE06 single point with band energies (16 atoms, 30 k-points, bands at 4 k-points): 17 s on 16 vCPUs (Intel Xeon).", "HSE06 single point, 3 runs (cell with vacuum): from 50 s (64 atoms, 4 k-points) to 1.9 min (48 atoms, 6 k-points) on 16 vCPUs, summing to 4.4 min.", "Together these used 12 vCPU-hours.", "These runs were for 3 cuts of its faces together."]}}